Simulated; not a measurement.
{"material": "amorphous Hf₇₈Mg₂₂ oxide", "family": "amorphous high-κ oxides", "design": {"base": "Hf", "second": "Mg", "second_percent": 22, "third": null, "third_percent": 0, "fourth": null, "fourth_percent": 0, "nitrogen": 0}, "nominal_atomic_percent": {"Hf": 28.06, "Mg": 7.91, "O": 64.03}, "method": "One cell of this glass, which learned potentials quenched from the melt and DFT then relaxed. One cell's values scatter about the glass's. Springs kept the hot anions from pairing. So fast a quench leaves more disorder than a real glass has, and the composition may really crystallise or unmix. VASP then calculated the cells in r²SCAN+rVV10 at one k-point, without spin. A cell counts as relaxed if no force is over 0.15 eV/Å. A learned potential proposes how the ions follow a strain or a field, and directions in which it slides are pinned. That can leave one cell's modulus a fifth too high. The moduli are Voigt's averages, an upper bound. Neighbours are counted within 1.32 times the cation's usual distance to its three nearest anions, and their means are over the cations. The mean bond length averages each kind of bond's median. The formation energy is from the elements' crystals and molecules, whose runs had their own cutoff and k-meshes, with no correction. The electrons' responses are plain r²SCAN's. The spectrum is of independent electrons on a finer mesh, with the empty bands raised by HSE06's shift. Tauc's line is fitted where α is 30,000 to 200,000 per cm, and no gap is given where it ends well below the cells' lowest transitions. The index is at 633 nm, from ε∞ in a finite field, with that spectrum's dispersion.", "check_against_measurements": {"summary": "Against measurements on dense films and bulk glasses of oxides and oxynitrides, this method's mean error, and its root-mean-square error in a change, were: density 1% low and 5% (45 cases); Young's modulus 18% low and 21% (29 cases); index 1% high and 3% (34 cases); dielectric constant κ 3% low and 37% (76 cases); Tauc gap 13% low and 23% (31 cases, and 1 with no value). Over amorphous materials of all sorts, they were 1% high and 2% for 50 bond lengths, and 1% high and 13% for 53 coordination numbers. No formation energy or thermal conductivity was compared.", "properties": {"density": {"bar": "met", "least_change_taken_as_resolved": "12%"}, "Young's modulus": {"bar": "missed, with an error in a change of 21% (23% among films), against a bar of 11% and 64% for predicting no change", "least_change_taken_as_resolved": "26%"}, "refractive index": {"bar": "missed, with an error in a change of 4.1% among films, against a bar of 3.5% and 19% for predicting no change", "least_change_taken_as_resolved": "7%"}, "dielectric constant κ": {"bar": "missed, with an error in a change of 37% (45% among films), against a bar of 15% and 90% for predicting no change", "least_change_taken_as_resolved": "57%"}, "Tauc gap": {"bar": "missed, with an error in a change of 23%, against a bar of 9% and 39% for predicting no change", "least_change_taken_as_resolved": "26%"}, "mean bond length": {"bar": "missed, with an error in a change of 2.7% among films, against a bar of 2% and 22% for predicting no change", "least_change_taken_as_resolved": "4%"}, "mean coordination number": {"bar": "missed, with an error in a change of 13% (15% among films), against a bar of 10% and 69% for predicting no change", "least_change_taken_as_resolved": "17%"}}}, "atoms_in_the_cell": {"Hf": 28, "Mg": 8, "O": 64}, "density_g_per_cm3": 8.601, "youngs_modulus_gpa": 179.988, "mean_coordination": 6.25, "mean_bond_length_angstrom": 2.101, "formation_energy_ev_per_atom": -3.639, "static_dielectric_constant": 16.012, "refractive_index": 2.029, "tauc_gap_ev": 5.587, "bulk_modulus_gpa": 149.65, "shear_modulus_gpa": 69.25, "electronic_dielectric_constant": 4.005, "hse06_gap_between_levels_at_gamma_ev": 5.496, "failures": [], "structure_from_the_learned_potential": {"cubic_cell_side_angstrom": 10.644, "positions_angstrom": {"Hf": [[6.316, 7.146, 9.546], [6.563, 4.165, 9.637], [9.184, 6.37, 7.635], [0.905, 8.562, 9.747], [10.499, 1.634, 4.042], [3.033, 3.775, 3.09], [9.78, 9.998, 1.423], [6.572, 8.047, 6.401], [7.69, 1.93, 1.914], [7.488, 0.294, 4.728], [5.683, 3.174, 5.369], [0.518, 7.443, 2.798], [3.921, 9.318, 8.299], [8.942, 4.713, 3.958], [1.335, 2.231, 0.651], [9.049, 1.977, 9.671], [0.634, 5.275, 10.597], [4.112, 8.538, 3.798], [3.199, 6.387, 8.951], [2.762, 1.307, 5.503], [8.899, 2.882, 6.608], [6.083, 1.05, 8.017], [3.895, 5.97, 5.641], [1.252, 0.879, 8.34], [3.493, 3.502, 8.102], [1.221, 8.965, 6.17], [5.739, 5.517, 2.31], [4.768, 0.817, 2.888]], "Mg": [[5.686, 9.72, 0.494], [2.173, 10.36, 2.219], [8.899, 9.542, 8.581], [3.42, 7.878, 1.091], [4.275, 1.555, 10.589], [8.312, 7.044, 1.343], [1.073, 4.425, 6.086], [9.291, 7.846, 4.922]], "O": [[7.652, 8.079, 8.201], [4.154, 2.317, 4.21], [10.442, 3.432, 10.431], [0.209, 9.759, 8.016], [2.339, 10.01, 9.612], [9.243, 8.398, 2.487], [6.88, 1.645, 6.199], [2.66, 5.368, 7.189], [5.337, 7.351, 4.942], [5.867, 1.008, 1.205], [4.089, 9.678, 1.806], [1.641, 4.043, 1.601], [1.751, 2.404, 4.029], [7.972, 9.224, 5.521], [7.615, 3.954, 5.297], [6.504, 1.919, 3.593], [3.106, 1.567, 1.629], [10.286, 3.428, 5.061], [9.167, 3.057, 2.799], [1.979, 2.639, 6.997], [6.684, 5.728, 0.445], [10.514, 6.595, 9.237], [10.395, 7.649, 6.622], [4.862, 5.304, 9.309], [4.442, 1.963, 6.761], [0.918, 0.414, 5.463], [4.925, 7.383, 7.651], [7.979, 6.649, 5.95], [4.975, 0.014, 9.471], [7.656, 5.764, 2.867], [2.505, 7.649, 2.849], [7.693, 3.123, 0.295], [2.435, 5.024, 4.578], [10.153, 1.919, 7.933], [4.421, 8.008, 9.992], [4.917, 4.455, 6.706], [5.584, 9.903, 7.073], [2.554, 2.059, 9.577], [7.542, 5.632, 8.703], [0.391, 8.763, 4.332], [2.241, 7.99, 8.087], [5.764, 10.006, 3.92], [4.901, 7.24, 2.285], [2.292, 4.622, 9.484], [10.24, 6.211, 1.37], [3.18, 10.469, 4.029], [0.208, 0.907, 10.16], [9.146, 1.212, 5.472], [4.551, 4.028, 1.708], [10.262, 6.18, 4.138], [5.177, 2.661, 9.182], [8.718, 0.425, 3.086], [2.067, 6.948, 10.616], [2.707, 10.48, 7.065], [0.515, 0.901, 2.132], [7.852, 0.487, 8.714], [0.995, 9.053, 1.264], [9.938, 4.629, 7.165], [2.923, 7.93, 5.467], [7.021, 8.324, 0.317], [4.961, 4.793, 4.144], [7.707, 3.011, 8.327], [8.539, 0.726, 0.584], [9.654, 9.008, 10.303]]}}, "structure_relaxed_by_dft": {"cubic_cell_side_angstrom": 10.627, "positions_angstrom": {"Hf": [[6.306, 7.133, 9.535], [6.55, 4.159, 9.626], [9.165, 6.359, 7.626], [0.894, 8.547, 9.733], [10.482, 1.639, 4.03], [3.029, 3.768, 3.087], [9.75, 9.977, 1.412], [6.562, 8.026, 6.387], [7.674, 1.933, 1.914], [7.473, 0.295, 4.714], [5.681, 3.168, 5.359], [0.515, 7.436, 2.797], [3.91, 9.301, 8.272], [8.947, 4.709, 3.973], [1.334, 2.218, 0.644], [9.036, 1.985, 9.659], [0.637, 5.258, 10.586], [4.118, 8.53, 3.791], [3.189, 6.378, 8.936], [2.758, 1.311, 5.492], [8.881, 2.864, 6.604], [6.071, 1.049, 8.006], [3.899, 5.961, 5.637], [1.248, 0.882, 8.319], [3.487, 3.496, 8.096], [1.219, 8.952, 6.166], [5.734, 5.505, 2.312], [4.755, 0.826, 2.881]], "Mg": [[5.664, 9.703, 0.485], [2.164, 10.338, 2.227], [8.886, 9.522, 8.536], [3.413, 7.876, 1.085], [4.266, 1.545, 10.572], [8.296, 7.02, 1.353], [1.074, 4.415, 6.098], [9.278, 7.847, 4.915]], "O": [[7.638, 8.054, 8.185], [4.144, 2.318, 4.209], [10.426, 3.42, 10.414], [0.212, 9.749, 8.0], [2.341, 9.991, 9.596], [9.219, 8.375, 2.496], [6.871, 1.635, 6.191], [2.663, 5.358, 7.184], [5.341, 7.332, 4.922], [5.861, 1.006, 1.198], [4.079, 9.669, 1.797], [1.648, 4.038, 1.587], [1.748, 2.401, 4.006], [7.959, 9.217, 5.529], [7.602, 3.942, 5.291], [6.486, 1.925, 3.594], [3.096, 1.565, 1.634], [10.278, 3.423, 5.065], [9.152, 3.05, 2.806], [1.976, 2.646, 6.975], [6.67, 5.722, 0.445], [10.497, 6.586, 9.223], [10.367, 7.654, 6.618], [4.854, 5.3, 9.297], [4.438, 1.949, 6.755], [0.915, 0.423, 5.457], [4.909, 7.361, 7.628], [7.97, 6.629, 5.925], [4.959, 0.013, 9.451], [7.649, 5.727, 2.863], [2.499, 7.658, 2.841], [7.684, 3.131, 0.302], [2.433, 5.008, 4.583], [10.144, 1.922, 7.916], [4.412, 8.0, 9.971], [4.913, 4.444, 6.702], [5.574, 9.877, 7.057], [2.557, 2.055, 9.557], [7.533, 5.618, 8.688], [0.393, 8.766, 4.323], [2.229, 7.979, 8.064], [5.754, 9.992, 3.909], [4.886, 7.223, 2.274], [2.282, 4.608, 9.468], [10.231, 6.204, 1.375], [3.179, 10.457, 4.023], [0.21, 0.9, 10.139], [9.128, 1.21, 5.449], [4.569, 3.991, 1.705], [10.26, 6.178, 4.149], [5.167, 2.657, 9.171], [8.686, 0.415, 3.066], [2.064, 6.935, 10.604], [2.7, 10.469, 7.049], [0.506, 0.896, 2.126], [7.845, 0.485, 8.692], [0.983, 9.043, 1.257], [9.912, 4.615, 7.16], [2.931, 7.923, 5.461], [7.007, 8.313, 0.324], [4.953, 4.785, 4.137], [7.685, 3.001, 8.316], [8.534, 0.743, 0.578], [9.625, 9.001, 10.271]]}}, "run_times": ["melt and quench on the learned potential PET-MAD-S 1.6 (with VASP's single points, to correct its pressure), 6 runs (100 atoms): 5,430 to 9,739 s each on 4 vCPUs (AMD EPYC, Intel Xeon).", "r²SCAN+rVV10 relaxation in VASP, 6 runs (100 atoms): 250 to 488 s each on 16 vCPUs (AMD EPYC, Intel Xeon).", "r²SCAN response to a field in VASP, 4 runs (100 atoms): 985 to 2,220 s each on 16 vCPUs (AMD EPYC, Intel Xeon).", "r²SCAN+rVV10 force constants in VASP, 4 runs (100 atoms): 435 to 801 s each on 16 vCPUs (AMD EPYC, Intel Xeon).", "r²SCAN+rVV10 elastic constants in VASP, 6 runs (100 atoms): 745 to 1,192 s each on 16 vCPUs (AMD EPYC, Intel Xeon).", "HSE06 levels in VASP, 4 runs (100 atoms): 148 to 271 s each on 16 vCPUs (AMD EPYC, Intel Xeon).", "r²SCAN optical spectrum in VASP, 4 runs (100 atoms): 412 to 868 s each on 16 vCPUs (AMD EPYC, Intel Xeon)."]}